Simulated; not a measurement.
{"formula": "NiAsO2", "space_group": "P1", "property": "relaxed structure and formation energy", "method": {"name": "r²SCAN+U (U = 2.4 eV on Ni)", "program": "dft", "known_error": "On oxides and halides with a U in our tests, it missed measured formation enthalpies by 0.03 eV per atom and volumes by 1% on average. Its competing phases and elements may have used any of our builds. Put on one zero, their energies agreed within 0.13 meV per atom in nine of ten, but about one magnetic run in fifty ended in another state."}, "notes": ["A learned potential took the relaxation's first steps, and DFT finished it. No distortion of lower symmetry was looked for, except any that an order of spins or orbitals brings, so the crystal may be unstable against one.", "The hull is built from a list of measured and predicted phases of these elements, in the same method. Most of those were relaxed by a learned potential and then loosely by DFT, which in a few left the potential's cell as it was.", "The energies of the metals with a U, and of O₂, F₂ and Cl₂, each have a shift that is fitted to measured formation enthalpies.", "A label such as Ni1 counts that element's sites, in the structure's order.", "The formation energy is relative to Ni's fitted energy, black As (not its usual form) and O₂'s fitted energy.", "Our list of phases has no other structure of this formula, so none was compared.", "Its gap is called direct or indirect in the zone of the magnetic cell, which is twice as large as the crystal's primitive cell and folds its bands.", "In our tests on oxides of divalent Mn or Ni, the gap in r²SCAN with a U was mostly too narrow, by up to 1.8 eV.", "r²SCAN+U can choose the wrong magnetic order, or give one to a crystal that really has none."], "structure": {"cell": {"a": 4.069, "b": 5.091, "c": 5.812, "alpha": 69.85, "beta": 79.7, "gamma": 72.17}, "sites": [["Ni", "1a", 0, 0, 0], ["Ni", "1a", 0.1866, 0.7182, 0.6181], ["As", "1a", 0.6544, 0.6695, 0.8609], ["As", "1a", 0.7716, 0.4344, 0.4213], ["O", "1a", 0.0171, 0.6911, 0.3243], ["O", "1a", 0.0682, 0.1368, 0.598], ["O", "1a", 0.5191, 0.9558, 0.9856], ["O", "1a", 0.8015, 0.3508, 0.1308]], "relaxed_in": "r²SCAN+U (U = 2.4 eV on Ni)", "before_relaxation": {"source": "a calculated one from the Alexandria database", "space_group": "P1", "cell": {"a": 4.078, "b": 5.202, "c": 5.889, "alpha": 69.63, "beta": 80.66, "gamma": 73.14}, "sites": [["Ni", "1a", 0, 0, 0], ["Ni", "1a", 0.1933, 0.7209, 0.6119], ["As", "1a", 0.6636, 0.6647, 0.854], ["As", "1a", 0.7751, 0.4315, 0.4192], ["O", "1a", 0.0286, 0.6863, 0.3194], ["O", "1a", 0.0692, 0.1362, 0.6036], ["O", "1a", 0.5255, 0.9412, 0.9835], ["O", "1a", 0.8088, 0.3472, 0.1212]]}}, "values": {"formation_energy_eV_per_atom": -0.931, "energy_above_hull_meV_per_atom": 273, "band_gap_eV": 1.16, "gap_is_direct": false, "least_direct_gap_eV": 1.4, "density_g_per_cm3": 5.13, "volume_Å3_per_atom": 13.4, "magnetic_order": "antiferromagnetic", "kind_of_order_is_decided_in_this_method": true, "net_moment_μB_per_formula_unit": 0.0, "dimensions_of_bonding": 3, "is_polar": true, "nearest_neighbours_Å": {"As–O": 1.75, "Ni–O": 1.99}, "neighbours": {"Ni1": "5 O at 1.99 to 2.19 Å [NiO₅ square pyramid]", "Ni2": "2 O at 2.00 and 2.01 Å (109° apart) and 3 As (1 at 2.39, 1 at 2.47 and 1 at 2.67 Å) [1 more As at 3.09 Å]", "As1": "2 O at 1.75 and 1.85 Å (103° apart) and 2 Ni at 2.39 and 2.47 Å", "As2": "3 O (1 at 1.75, 1 at 1.76 and 1 at 1.85 Å) and 1 Ni at 2.67 Å", "O1, O2 and O3": "1 As at 1.75 to 1.76 Å and 2 Ni at 1.99 to 2.19 Å", "O4": "2 As at 1.85 Å (115° apart) and 1 Ni at 2.06 Å"}, "shortest_distances_of_other_pairs_Å": {"Ni–Ni": 2.91}, "lowest_mixture_of_other_formulas": [{"formula": "NiAs2O4", "space_group": "P4_2/mbc", "share_of_atoms": 0.583, "formation_energy_eV_per_atom": -1.359, "structure_is_from": "the Materials Project"}, {"formula": "NiO", "space_group": "Fm-3m", "share_of_atoms": 0.333, "formation_energy_eV_per_atom": -1.234, "structure_is_from": "the Materials Project"}, {"formula": "As", "share_of_atoms": 0.083}], "energy_above_that_mixture_meV_per_atom": 273}, "notes_on_the_results": {"notes": ["Through its 5 O, Ni1 shares corners with 4 Ni (Ni–O–Ni 88 to 166°) and 6 As. Through its 2 O, Ni2 shares corners with 2 Ni (Ni–O–Ni 88 to 122°) and 2 As. Through its 2 O, As1 shares corners with 3 Ni and 1 As (As–O–As 115°). Through its 3 O, As2 shares corners with 5 Ni and 1 As (As–O–As 115°).", "Occupations of the d shells' natural orbitals, out of 1 for each spin, with U = 2.4 eV on Ni: Ni1, majority 1.00 × 3, 0.99 × 2 and minority 1.00 × 2, 0.99, 0.19, 0.13; Ni2, majority 0.99 × 2, 0.98 × 2, 0.97 and minority 0.99, 0.98, 0.96, 0.53, 0.15."]}, "run_times": {"relaxation_and_ground_state": ["The learned potential PET-OMat, first guess at the structure, which DFT may not use (8 atoms): 8 s on 4 vCPUs (AMD EPYC).", "r²SCAN+U single point, 8 runs (8 atoms): from 11 s (196 k-points, light settings) to 34 s (100 k-points, spin-polarised) on 4 vCPUs (AMD EPYC), summing to 3.3 min.", "r²SCAN+U single point, 28 runs (spin-polarised): from 11 s (8 atoms, 192 k-points, light settings) to 71 s (8 atoms, 840 k-points) on 16 vCPUs, summing to 9.1 min.", "r²SCAN+U search for the lowest filling of the orbitals, 3 runs (8 atoms, 24 k-points, spin-polarised, light settings): 14 to 34 s each on 4 vCPUs (AMD EPYC), summing to 80 s.", "r²SCAN+U relaxation, 3 runs (spin-polarised, 8 steps): from 23 s (16 atoms, 60 k-points) to 68 s (8 atoms, 378 k-points) on 16 vCPUs, summing to 2.5 min.", "r²SCAN+U single point with band energies, 2 runs (16 atoms, 210 k-points, spin-polarised): 48 s (bands at 68 k-points) and 49 s (bands at 190 k-points) on 16 vCPUs (AMD EPYC).", "Together these used 3.8 vCPU-hours."]}}